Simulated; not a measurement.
{"material": "amorphous Fe₆₈Ta₁₆P₉Cu₇", "nominal_atomic_percent": {"Cu": 7.0, "Fe": 68.0, "P": 9.0, "Ta": 16.0}, "how_its_cells_were_made": "The learned potential PET-OMat-S 1.0 cooled 4 melts of about 100 atoms (starting temperature 2000 to 2100 K) at 22 to 23 K/ps, with its pressure corrected to DFT's, to 45% of their starting temperature, and then to 300 K in a few ps. VASP, in r²SCAN at one k-point, with collinear spin from a ferromagnetic start, then relaxed each glass's atoms and volume at 0 K. So fast a quench leaves more disorder than a real glass has, and the composition may really crystallise or unmix.", "cell": "Number 2 of 4. One cell's values scatter about the glass's.", "atoms_in_the_cell": {"Cu": 7, "Fe": 68, "P": 9, "Ta": 16}, "structure": {"method": "A learned potential's quench, relaxed in r²SCAN by VASP.", "cubic_cell_side_angstrom": 10.843, "positions_angstrom": {"Cu": [[4.93, 0.41, 2.52], [8.61, 1.58, 7.93], [2.02, 3.9, 8.78], [2.66, 8.48, 4.98], [3.16, 10.18, 9.34], [0.54, 5.96, 8.7], [2.96, 10.01, 3.13]], "Fe": [[2.83, 3.34, 0.23], [3.75, 8.62, 7.22], [4.45, 5.12, 0.52], [0.48, 6.78, 2.15], [7.12, 4.08, 3.68], [7.79, 10.14, 8.22], [6.04, 3.18, 10.72], [0.2, 8.54, 5.8], [5.31, 5.72, 3.12], [7.21, 8.11, 9.74], [3.49, 1.79, 8.53], [8.32, 1.8, 4.03], [8.23, 7.19, 0.73], [0.64, 10.7, 2.33], [7.5, 0.93, 10.35], [9.9, 8.29, 8.25], [5.95, 10.07, 9.9], [4.93, 3.23, 2.2], [6.91, 1.83, 1.87], [7.24, 10.38, 3.53], [5.89, 1.92, 4.23], [6.92, 9.65, 1.24], [3.19, 7.17, 2.62], [5.56, 4.77, 5.59], [5.93, 7.57, 5.24], [8.86, 9.68, 10.35], [10.04, 1.3, 9.73], [9.65, 10.48, 4.29], [1.06, 0.84, 8.02], [5.11, 8.59, 3.15], [1.42, 3.31, 4.54], [1.99, 6.93, 6.98], [4.84, 2.1, 6.46], [9.69, 4.14, 4.63], [2.26, 2.48, 6.57], [7.74, 3.59, 9.15], [2.48, 0.18, 0.88], [0.33, 1.86, 0.89], [1.46, 9.38, 7.54], [6.28, 1.66, 8.43], [1.63, 8.6, 1.25], [10.64, 3.84, 10.28], [10.64, 7.6, 10.63], [2.93, 4.77, 2.54], [9.79, 7.45, 4.15], [3.58, 1.3, 4.67], [9.16, 5.64, 2.87], [9.98, 10.44, 7.09], [1.96, 7.96, 9.46], [7.41, 0.47, 5.99], [9.11, 0.65, 1.59], [9.06, 3.21, 2.27], [0.74, 4.52, 6.58], [10.69, 1.81, 3.39], [6.19, 5.88, 9.69], [5.72, 7.19, 0.95], [1.6, 5.57, 0.16], [9.3, 4.36, 7.33], [7.57, 7.23, 7.57], [5.07, 10.69, 7.83], [3.15, 4.74, 6.61], [7.86, 5.87, 5.36], [3.3, 5.95, 9.04], [3.86, 6.42, 4.98], [3.81, 3.71, 4.5], [10.04, 6.5, 6.48], [4.67, 8.0, 9.35], [5.06, 6.49, 7.37]], "P": [[8.59, 2.72, 0.2], [3.09, 0.2, 6.86], [1.91, 1.47, 10.06], [6.08, 8.82, 7.22], [9.95, 5.6, 0.72], [0.83, 8.71, 3.55], [0.01, 2.92, 8.18], [3.33, 7.09, 0.28], [7.0, 5.1, 7.57]], "Ta": [[0.55, 4.13, 2.22], [1.21, 6.03, 4.56], [4.65, 1.25, 10.78], [1.3, 0.11, 5.1], [4.87, 3.87, 8.58], [8.32, 8.79, 5.78], [7.34, 3.05, 6.18], [10.21, 1.98, 5.94], [5.02, 10.15, 5.16], [2.5, 1.9, 2.6], [4.22, 9.31, 0.84], [9.64, 8.99, 1.93], [8.85, 5.97, 9.32], [0.52, 10.09, 10.19], [7.33, 7.42, 3.09], [7.19, 4.87, 1.18]]}}, "density": {"method": "The volume that VASP's r²SCAN gave after the learned potential's quench.", "known_error": "Against 31 measured amorphous metals it was 3% high on average, and its root-mean-square error in a change was 9%.", "g_per_cm3": 9.66}}